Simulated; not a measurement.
{"formula": "Pd5InSe2", "space_group": "I4/mmm", "property": "relaxed structure and formation energy", "method": {"name": "r²SCAN+rVV10", "program": "dft", "known_error": "On layered crystals in our tests, it missed measured formation enthalpies by 0.08 eV per atom and volumes by 1.9% on average. Its competing phases and elements may have used one too. Put on one zero, their energies agreed within 0.13 meV per atom in nine of ten, but about one magnetic run in fifty ended in another state."}, "notes": ["A learned potential took the relaxation's first steps, and DFT finished it. No distortion of lower symmetry was looked for, except any that an order of spins or orbitals brings, so the crystal may be unstable against one.", "The hull is built from a list of measured and predicted phases of these elements, in the same method. Most of those were relaxed by a learned potential and then loosely by DFT, which in a few left the potential's cell as it was.", "In our tests the cohesive energies of 22 transition metals missed by 0.4 eV per atom on average, and a compound carries its elements' errors in proportion.", "The states at the Fermi level are averaged over about 0.1 eV.", "A label such as Pd1 counts that element's sites, in the structure's order.", "The formation energy is relative to fcc Pd (ferromagnetic in r²SCAN+rVV10, unlike the real metal; the moments lower that metal by about 10 meV per Pd atom), fcc In and trigonal Se.", "Our list of phases has no other structure of this formula, so none was compared."], "values": {"formation_energy_eV_per_atom": -0.423, "energy_above_hull_meV_per_atom": 22, "cohesive_energy_eV_per_atom": 4.21, "band_gap_eV": 0.0, "states_at_fermi_level_per_eV_per_atom": 0.45, "unenhanced_sommerfeld_coefficient_mJ_per_K2_per_mol_of_atoms": 1.06, "density_g_per_cm3": 9.23, "volume_Å3_per_atom": 18.11, "magnetic_order": "none", "dimensions_of_bonding": 2, "is_polar": false, "nearest_neighbours_Å": {"Pd–Se": 2.48, "Pd–In": 2.82}, "neighbours": {"Pd1": "4 In at 2.82 Å and 8 Pd at 2.83 Å [cuboctahedron]", "Pd2": "2 Se at 2.48 Å (107° apart), 6 Pd (4 at 2.82 and 2 at 2.83 Å) and 2 In at 2.83 Å", "In": "12 Pd (4 at 2.82 and 8 at 2.83 Å) [cuboctahedron]", "Se": "4 Pd at 2.48 Å"}, "shortest_distances_of_other_pairs_Å": {"In–In": 3.98}, "lowest_mixture_of_other_formulas": [{"formula": "Pd3In", "space_group": "I4/mmm", "share_of_atoms": 0.5, "formation_energy_eV_per_atom": -0.512, "structure_is_from": "the Materials Project"}, {"formula": "PdSe", "space_group": "P4_2/m", "share_of_atoms": 0.5, "formation_energy_eV_per_atom": -0.378, "structure_is_from": "the Materials Project"}], "energy_above_that_mixture_meV_per_atom": 22}, "structure": {"cell": {"a": 3.982, "c": 18.275}, "sites": [["Pd", "2a", 0, 0, 0], ["Pd", "8g", 0, 0.5, 0.1097], ["In", "2b", 0, 0, 0.5], ["Se", "4e", 0, 0, 0.1902]], "relaxed_in": "r²SCAN+rVV10", "before_relaxation": {"source": "a calculated one from the Alexandria database", "space_group": "I4/mmm", "cell": {"a": 4.036, "c": 19.181}, "sites": [["Pd", "2a", 0, 0, 0], ["Pd", "8g", 0, 0.5, 0.1065], ["In", "2b", 0, 0, 0.5], ["Se", "4e", 0, 0, 0.1831]]}}, "notes_on_the_results": {"notes": ["The strongest bonds, judged by their lengths, form layers, and the shortest contact between those is Se–Se at 3.56 Å.", "The relaxed crystal is itself among the listed phases, one from Alexandria.", "No lower state came from starting with parallel spins."]}, "run_times": {"relaxation_and_ground_state": ["The learned potential PET-MAD, first guess at the structure, which DFT may not use (8 atoms): 15 s on 4 vCPUs (AMD EPYC).", "r²SCAN+rVV10 single point, 4 runs (8 atoms): from 11 s (64 k-points, spin-polarised) to 21 s (243 k-points, spin-polarised, light settings) on 4 vCPUs (AMD EPYC), summing to 59 s.", "r²SCAN+rVV10 relaxation, 2 runs (8 atoms, 6 steps): 10 s (256 k-points) and 15 s (675 k-points) on 16 vCPUs (AMD EPYC).", "r²SCAN+rVV10 single point with band energies (8 atoms, 400 k-points, bands at 157 k-points): 12 s on 16 vCPUs (AMD EPYC).", "Together these used 15 vCPU-minutes."]}}